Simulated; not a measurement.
{"formula": "Sc2CoP", "space_group": "Amm2", "property": "plasma frequency and Fermi velocity", "method": {"name": "r²SCAN", "program": "The DFT code and BoltzTraP2 26.3.1", "known_error": "In our tests on 28 metals, its plasma frequencies missed the measured ones by 13% in the median and were mostly too high, most of all in the magnets Fe and FeSn, at 1.7 and 2.6 times the measured."}, "notes": ["BoltzTraP2 interpolated the bands from 270 irreducible k-points. The sums over the Fermi surface are at 300 K, without spin–orbit coupling. The plasma frequency is Drude's, unscreened. All electrons are taken to have one mean free path λ, which isn't calculated. Correlations that make electrons heavier are left out.", "These are the figures of the magnetic order that is given, and can change much with that order.", "The remaining notes are on the crystal's structure and ground state.", "r²SCAN puts the magnetic metals Cr, Fe and Co too low in energy beside many of their compounds, so one that has been made can seem unstable, most of all where that element is among its competing phases.", "r²SCAN can give a metal moments that are too large, or that the real one lacks, and can choose the wrong order."], "values": {"plasma_frequency_eV": 2.31, "rms_fermi_velocity_1e5_m_per_s": 2.76, "resistivity_times_mean_free_path_1e-16_ohm_m2": 27.3, "lowest_plasma_frequency_eV": 1.64, "highest_plasma_frequency_eV": 3.16, "resistivity_times_mean_free_path_along_best_axis_1e-16_ohm_m2": 15.6, "resistivity_times_mean_free_path_along_worst_axis_1e-16_ohm_m2": 56.0}, "structure": {"cell": {"a": 3.794, "b": 3.593, "c": 9.815}, "sites": [["Sc", "2a", 0, 0, 0], ["Sc", "2b", 0.5, 0, 0.2828], ["Co", "2a", 0, 0, 0.7156], ["P", "2b", 0.5, 0, 0.5693]], "relaxed_in": "r²SCAN", "starting_structure": "a calculated one from the Alexandria database"}, "ground_state": {"method": "r²SCAN", "program": "dft", "energy_above_hull_meV_per_atom": 36, "magnetic_order": "antiferromagnetic"}, "notes_on_the_results": {"notes": ["The plasma frequency is 3.16 eV along b, 1.83 along a and 1.64 along c, with a root mean square of 2.31. On their own k-mesh, these sums have 0.45 states per eV and atom at the Fermi level.", "The resistivity times λ is 15.6 × 10⁻¹⁶ Ω m² along b, 36.1 along a and 56.0 along c, with a harmonic mean of 27.3."]}, "run_times": {"this_property": ["r²SCAN single point with band energies, 3 runs (8 atoms, 1,600 k-points, spin-polarised): from 47 s (bands at 108 k-points) to 65 s (bands at 270 k-points) on 16 vCPUs (AMD EPYC), summing to 2.9 min.", "BoltzTraP2, band interpolation and Boltzmann transport, 2 runs (8 atoms, 10 bands): 3 s (108 irreducible k-points) and 4 s (270 irreducible k-points) on 4 vCPUs (Intel Xeon).", "Together these used 47 vCPU-minutes."]}}